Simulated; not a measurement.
{"formula": "Sc2V2C3", "space_group": "C2/m", "property": "electric field gradients and quadrupole couplings", "method": {"name": "r²SCAN", "program": "dft", "known_error": "In our tests on 74 crystals, 83 quadrupole couplings of various elements lay typically 10% from the measured ones, and within 25% four times in five, though small ones can be far off."}, "notes": ["The gradients are for atoms at rest. Vzz is the tensor's principal value of largest size. A coupling is the size of eQVzz/h, for the isotope's tabulated quadrupole moment Q (Stone, IAEA, INDC(NDS)-0833, 2021). A site's number counts its element's sites in the structure's order."], "caution": "Some of these results are doubtful; see the notes after them.", "structure": {"cell": {"a": 10.756, "b": 3.155, "c": 5.338, "beta": 108.47}, "sites": [["Sc", "4i", 0.3886, 0, 0.159], ["V", "4i", 0.1511, 0, 0.3343], ["C", "2a", 0, 0, 0], ["C", "4i", 0.2499, 0, 0.73]], "relaxed_in": "r²SCAN", "starting_structure": "a calculated one from the Alexandria database"}, "values": {"sites": {"Sc": {"Vzz_1e21_V_per_m2": 2.04, "asymmetry": 0.16, "isotope": "45Sc", "quadrupole_coupling_size_MHz": 10.9, "highest_NQR_line_MHz": 2.32}, "V": {"Vzz_1e21_V_per_m2": -8.07, "asymmetry": 0.55, "Vzz_axis": "towards a neighbouring C", "isotope": "51V", "quadrupole_coupling_size_MHz": 10.1, "highest_NQR_line_MHz": 2.11}, "C1": {"Vzz_1e21_V_per_m2": -1.75, "asymmetry": 0.01}, "C2": {"Vzz_1e21_V_per_m2": 0.42, "asymmetry": 0.73}}}, "ground_state": {"method": "r²SCAN", "program": "dft", "energy_above_hull_meV_per_atom": 0, "magnetic_order": "none"}, "notes_on_the_results": {"notes": ["By Löwdin's projections, V's d orbitals hold 3.76 electrons, and dxy + dx²−y² − (dxz + dyz)/2 − dz² is −0.01, with z along the axis of Vzz. These counts move charge from anions to cations, so they compare only between sites with like neighbours, and to about 0.03 electron. A positive imbalance makes Vzz more positive, but uneven p orbitals, which aren't counted, often outweigh it.", "At Sc, C1 and C2, a coarser mesh of k-points may change the gradient by up to a quarter, or by 0.04 × 10²¹ V/m² where it is small."]}, "run_times": {"this_property": ["r²SCAN single point with electric field gradients, 2 runs (7 atoms): 13 s (2,160 k-points) and 23 s (4,800 k-points) on 16 vCPUs (AMD EPYC).", "r²SCAN single point (7 atoms, 1,024 k-points): 32 s on 4 vCPUs (AMD EPYC).", "Together these used 12 vCPU-minutes."]}}